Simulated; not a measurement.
{"film": "NiSi", "face": "NiSi(111)", "precursor": "Ni(Me-amd)2", "co_reactants": ["SiCl4", "H2"], "abbreviations": {"HMe-amd": "N,N'-dimethylacetamidine, C4H10N2", "Me-amd": "N,N'-dimethylacetamidinate, C4H9N2"}, "about": "A calculated cycle of thermal atomic layer deposition (ALD), in growth on one face of the film itself, so it says nothing of nucleation on another material. Its values are calculated, and use a measurement only where they say so. The precursor and the process may never have been tried, and volatility wasn't calculated. * marks an adsorbed species, (g) a gas and (s) a solid. Formulas show which atoms are joined, and no multiple bonds.", "caveat": "In rev-vdW-DF2's tests of this slab with Cl, CO and an adatom, a finer k-mesh than the energies' moved an energy of adsorption by up to 0.01 eV (0.8%), a wider cell (where the site was the same) by 0.009 eV (0.7%), and more held layers by 0.03 eV (2.3%), where the percentages are of those energies' mean size.", "series": ["Thermal ALD on NiSi(111) with SiCl4 and then H2, in which the metal's precursor changes", "Thermal ALD on NiSi(111) from Ni(Me-amd)2, in which the co-reactant changes", "Thermal ALD from Ni(Me-amd)2 and SiCl4 and then H2, in which the film or its face changes"], "conditions": "Ni(Me-amd)2 at 10 Pa for 2 s, then SiCl4 at 100 Pa for 10 s, then H2 at 100 Pa for 10 s, each followed by 5 s in vacuum.", "method": {"slab": "The slab was cut from the crystal at rev-vdW-DF2's lattice (a = 5.156, b = 3.364, c = 5.600 Å), and is 8.2 Å thick, with its lowest 57% of atoms held and Ni and Si outermost. In rev-vdW-DF2 it had the lowest surface energy, by only 1 to 3%, of 39 endings of 9 low-index faces that aren't polar, each in its smallest cell, at chemical potentials midway between those of the film's equilibria with its two neighbouring solids.", "dft": "Plane-wave PAW DFT in our DFT code. Each adsorbed fragment and each step was calculated alone on a slab about 11 to 14 Å wide. Learned potentials proposed poses and paths, and rev-vdW-DF2 gave the structures and the adsorbates' harmonic vibrations. r²SCAN+rVV10, optB88-vdW and RPBE are single points on those. optB88-vdW is close kin to rev-vdW-DF2, so their agreement shows little. RPBE has no dispersion, and can leave a molecule unbound on those structures, which acts as a false barrier to its landing, so its kinetics means little for bulky precursors.", "network": "The steps were listed by rule: the loss of each ligand, the scissions of small fragments, chosen transfers of H and of ligands, and the ways to volatile products. A step outside that list may be faster. A metal complex or silane that any of our cycles doses is taken only in the pose in which it lands, even where a step makes it on the face. Some have a form that is lower by 0.2 to about 2 eV, so such a step can be far too slow. A larger ligand breaks down only by the one or two routes that a rough search with the learned potential PET-MAD found easiest, and takes H in one order. That choice matters: for one Ru precursor, adding other cycles' carbon fragments cut the growth 7 to 600 times, and the precursor's own deposition thousands of times.", "rates": "Harmonic transition-state theory, on the adsorbates' own modes less a saddle's lowest, with those under 50 cm⁻¹ raised to that, and ideal gases with their full entropy. There's no tunnelling, and equivalent paths count once. Diffusion and a molecule's landing in its adsorbed state are assumed to have no barrier. An atom joins or leaves a solid, with no barrier, as a bare adatom. On a flat face a lone one usually lies well above the solid, so the last ligand may leave more easily at a real step or island. A metal atom can also do so with one of the face's O, as at a kink, and in a further run with one halogen. Either can give etching, which may or may not be real. Where DFT's layers of a compound film's own elements, or of Al or Zn, gather into islands, atoms also pass straight between those and the solids, which can speed etching as well as growth, though a step's values are a lone adatom's. Other atoms first have to leave theirs.", "simulation": "Our own mean-field rate equations, with 15 sites a nm² and nothing fitted to measurements, ran from the clean face for up to 100 cycles. Residues can go on building up for thousands, so even a growth that isn't marked as still changing may later fall, or stop. By-products never return, one with a metal, Si or B but no C or H leaves no faster than its vapour pressure in that functional allows (where it isn't also a reactant, and the calculated solids and 100 Pa of O2 can make it up; RPBE's is often many powers of ten above the others', and can give false etching), and the face keeps its structure. In a cycle, residues stay on top and block the face, and a solid that their chemical potentials favour is only noted. The precursor was also run by itself, on the steps that all its cycles on this face share, and once more with its metal's carbides, nitrides, oxides and phosphides free to grow and one atomic layer of the film within reach. Any carbon of its own can also become graphite, with no barrier, in a third such run, and in no other. In those three its own O, and its N except on a nitride, are crowded as its other fragments are. No other solid has a surface of its own, so the model can miss the growth of an oxide that ends a real window. The cycles ended sooner only where they repeated exactly, or were very slow to integrate. Any others are marked as still changing if their deposit varied by over 5% plus 0.005 atoms a nm² in the last 30, unless they swing. A swing's mean can depend on the time steps. The metal and each calculated compound of the film's two elements can grow, with no barrier to nucleation or to mixing, though a bare metal atom reaches a compound only through its pure solid, and one atomic layer of the earlier film can react in each cycle, or in the whole of a reactant's run by itself. Many windows rest on that depth. Si or B that nothing takes up stays adsorbed, so its dose limits itself by assumption. Bare foreign adatoms that are under 1e-20 a site name no solid, unless the face also holds islands of them, or bare carbon chains.", "crowding": "A fragment's binding weakens as in DFT's layers of it, or of one with the same two or more atoms other than H, and steeply beyond the densest, which a small cell can make too sharp for a large ligand. Any other, and NH3, is raised by the layer's spreading pressure times its van der Waals footprint, and if it's volatile by at most its binding. Any attraction in DFT's layers is left out, unless single atoms gather into islands. A gas with a calculated vapour pressure counts as volatile above 1e-4 Pa, a sharp switch that can itself start or stop the growth. Only this cycle's own layers lend their curves, so another cycle on this face may crowd the same fragment differently. A molecule that may lie on top of the layer takes almost no room, so one that evaporates slowly can pile up past a layer. A metal complex's saddle is raised as its reactants are, and any other by the mean of its two sides. There are no hydrogen bonds between unlike species, so NH3 and H2O are hindered too much. In 5678 of our rev-vdW-DF2 calculations of a fragment or a saddle in a layer of another, made after this rule was chosen, the mean rise was 0.52 eV, and 0.80 eV by this rule, whose mean error was 0.50 eV (77% of the rises' mean size). 40% of those layers were of O, CO, Cl or F, and 75% on pure metals. A full layer can jam, since a step's products need their whole size in it, which can give a false lack of growth. Growth can be very sensitive to those sizes: making one residue 7% smaller cut one cycle's a hundredfold, and giving fragments that differ only in H their own sizes, in place of one, moved some onsets by over 200 K, in several functionals alike. The model also assumes that H crowds only H, that bare metal atoms crowd only each other, that a co-reactant's own O, N, halogen, Si, B, Al or Zn species crowd only each other (but for O beside a halide or oxide precursor), and that all the rest crowd each other. In DFT's layers those groups do crowd each other. The assumption stands in for a real layer's defects and for reactions on top of it, so the groups' amounts can add up to more than a real face holds. One further run has a single group. Where a layer was calculated in two cells, and its lone fragment binds more strongly in the wider one than in the narrower, that gain counts as part of the crowding here, also for the fragments that take its curve, and so isn't in the printed steps."}, "checks_against_measurements": ["This model missed our pass mark against published processes (70% of each outcome right, and temperatures within 50 K, better than guessing their median and 75% in order). So did an earlier version, whose cases guided its changes. It ran at its own doses, on flat faces, and is fitted to no case, but wasn't built blind to any. Growth counted, self-limited or not, at any temperature that the paper tried, unless one foreign solid stayed favoured. The figures are rev-vdW-DF2's. Its new cases are too few for a pass. Of 6 processes that grew the metal, it grew it in 3, but all of those are just old cases with one more dose. In 6 that grew an oxide or a nitride, it grew no metal, but nothing else either. For 7 precursors, its temperatures of decomposition were a mean 219 K from the published ones (42% of the absolute temperature; +162 K with its sign), or 120 K (23%; +40 K) if their carbon can become graphite, against 85 K for guessing their median. Many of the published ones are only upper bounds, and one is disputed. On the old cases, which are no test of the changes, it grew the metal in 19 of the 24 that did (RPBE in 4, and rev-vdW-DF2 in 2 if every adsorbate crowds every other), and wrongly in 3 of the 11 that didn't. It was off by 78 K (16%; +58 K) in 18 lowest reported temperatures of growth, against 47 K for guessing, and by 267 K (50%; +255 K) in 8 of decomposition, or 126 K (24%; +37 K) with graphite, against 86 K. Temperatures outside 50 to 650 °C count as those ends, and without graphite 9 of the 15 precursors didn't decompose below 650 °C. Most of the processes that grew the metal burn the ligands of Ru, Rh or Ir, and none confirms the model's growth from a chloride, or of a silicide or an aluminide.", "Against the tabulated enthalpies of 26 whole reactions of 12 precursors (halides, carbonyls and RuO₄), for each molecule of precursor, the mean absolute error was 1.57 eV (47% of the mean size) in rev-vdW-DF2, 1.59 (47%) in r²SCAN+rVV10, 1.94 (57%) in optB88-vdW and 1.76 (52%) in RPBE. Every one was too far uphill in every method, so the methods' spread doesn't show this error. VASP repeated three of them in all but RPBE, and was a further 0.05 to 0.36 eV uphill (2% to 13% of the error). In rev-vdW-DF2, 93 differences between them of over 0.3 eV (5.1 on average) were 15% off, and 95% had the right sign. So rev-vdW-DF2 missed our pass mark (0.5 eV and 15%). For 3 that burn two precursors' ligands, the mean absolute error was 5.53 eV (8.9% of the mean size) in rev-vdW-DF2, 4.46 (7.1%) in r²SCAN+rVV10, 5.67 (9.1%) in optB88-vdW and 4.88 (7.8%) in RPBE. So rev-vdW-DF2 missed our pass mark (the same).", "Against 15 barriers of small molecules on Ru, Rh, Ir and NiAl, derived from measurements (three are those of functionals that match molecular beams, one of them RPBE), the mean absolute error was 0.41 eV (46% of the mean size) in rev-vdW-DF2, 0.50 (55%) in r²SCAN+rVV10, 0.35 (39%) in optB88-vdW and 0.16 (18%) in RPBE. On average rev-vdW-DF2 put the 7 from the gas 0.56 eV (77%) too low, the 5 splittings on the surface 0.29 eV (31%) too low and the 3 recombinations 0.28 eV (22%) too high. In rev-vdW-DF2, 29 differences between them of over 0.2 eV (0.87 on average) were 58% off, and 86% had the right sign. So rev-vdW-DF2 missed our pass mark (0.2 eV and 25%, with differences under 50% off and 85% right in sign). RPBE met it. Trends between faces are barely tested. No measured case had a halogen, a precursor or a large ligand, or was on Mo or a silicide.", "Against 9 binding energies of H, O and small molecules on Ru, Rh and Ir, derived from measurements, the mean absolute error was 0.33 eV (29% of the mean size) in rev-vdW-DF2, 0.49 (43%) in r²SCAN+rVV10, 0.33 (29%) in optB88-vdW and 0.29 (25%) in RPBE. In rev-vdW-DF2, all of them were too strong. RPBE's error is mostly that of NH₃ and two alkanes, which it binds too weakly or not at all. In rev-vdW-DF2, 7 differences between them of over 0.2 eV (0.61 on average) were 25% off, and 100% had the right sign. So rev-vdW-DF2 missed our pass mark (0.2 eV and 25%, with differences under 50% off and 85% right in sign). Trends between faces are barely tested. No measured case had a halogen, a precursor or a large ligand, or was on Mo or a compound."], "this_network": {"fragments": 84, "steps": {"with a saddle": 122, "with no saddle on their lowest proposed path": 2, "with an estimated top": 1, "dropped, since a fragment of theirs falls apart by itself": 1}, "layers": 18}, "how_steps_are_given": "Each functional's list is the reaction energy and the barrier (electronic, in eV), and log10 of the rate constant per second at 200, 300 and 400 °C. All are for the bare face, and count from reactants that lie apart, so crowding changes them. A rate is the constant times each reactant's coverage, and a landing's is for one site at its dose's pressure. The bonds and the prefactor are rev-vdW-DF2's, and the prefactor goes with the electronic barrier at 300 °C. The lists of fastest steps rank only scissions, chosen transfers and desorption, and not additions or most other reverse steps, which may be faster.", "cycle": {"simulation": "rev-vdW-DF2's at 125 °C", "outcome": "self-limited growth, off the film's composition, with solid C favoured", "its last cycle's balance for each Ni atom, to two figures, without traces but with side reactions, which an endless supply of gas can make huge": "Ni(Me-amd)2(g) → 0.99 Ni(s) + 2 CH3NC(CH3)NCH2(g) + 0.99 H2(g)", "doubt": "For its gases to leave at 125 °C, the model's crowding has to weaken their binding: CH3NC(CH3)NCH2's by at least 1.5 eV. On a real face they may stay, or react in another way.", "route": "One closed route along that cycle's net flows, for one unit of Ni. Others run beside it, so its net reaction needn't be the balance. On balance this route takes up no SiCl4 and H2.", "net": {"reaction": "Ni(Me-amd)2(g) → Ni(s) + 2 CH3NC(CH3)NCH2(g) + H2(g)", "electronic energy, and free energy at 200, 300 and 400 °C with each gas at 1 bar, in eV": {"rev-vdW-DF2": [1.84, 0.12, -0.17, -0.46], "r²SCAN+rVV10": [2.14, 0.43, 0.13, -0.16], "optB88-vdW": [1.84, 0.13, -0.17, -0.46], "RPBE": [1.48, -0.24, -0.53, -0.83]}, "agreement": "The functionals disagree on the sign at 300 °C, where they differ by up to 0.66 eV, or 264% of its mean size.", "by_other_methods": {"about": "Enthalpy at 298 K, partly from measurement. The gases and the solid's free atoms are in each method, in Gaussians, with rev-vdW-DF2's vibrations. The atoms condense by their elements' measured enthalpies of sublimation (CRC Handbook, 2000), and a compound forms from its elements in rev-vdW-DF2. It has no spin–orbit coupling, whose lowering of a heavy atom would put deposition further downhill. No rate or simulation uses it. Against the tabulated enthalpies of 12 reductions of gaseous halides and oxides by H₂, the mean absolute error was 0.46 eV (20% of the mean size) in ωB97M-V, 0.55 (23%) in ωB97M(2) and 0.35 (15%) in CCSD(T). So ωB97M-V missed our pass mark (0.5 eV and 15%). On the 26 reactions by which the slabs' methods were checked, the mean absolute error was 0.72 eV (21% of the mean size) in ωB97M-V, 0.85 (25%) in ωB97M(2) and 0.32 (9.4%) in CCSD(T). On the 3 that burn ligands, the mean absolute error was 1.68 eV (2.7% of the mean size) in ωB97M-V, 1.68 (2.7%) in ωB97M(2) and 0.32 (2.1%) in CCSD(T) (on the 1 that gave a value). No scored case had Rh or Ir. The double hybrid ωB97M(2) can break down on Ni and Co complexes: it gives 4.0 eV for Ni(CO)4 → Ni + 4 CO, over twice CCSD(T)'s 1.9. No scored case had Co.", "enthalpy_at_25_°C_eV": {"CCSD(T)": 1.85, "ωB97M-V": 1.36, "ωB97M(2)": 2.3}}}, "doses": [{"dose": "Ni(Me-amd)2", "sum": "Ni(Me-amd)2(g) → Ni(s) + 2 CH3NC(CH3)NCH2(g) + 2 H*", "steps": [{"step": "Ni(Me-amd)2(g) → Ni(Me-amd)2*", "rev-vdW-DF2": [-4.87, 0.0, 3.7, 3.7, 3.7], "r²SCAN+rVV10": [-5.34, 0.0, 3.7, 3.7, 3.7], "optB88-vdW": [-4.96, 0.0, 3.7, 3.7, 3.7], "RPBE": [-2.36, 0.0, 3.7, 3.7, 3.7]}, {"step": "Ni(Me-amd)2* → Ni(Me-amd)* + Me-amd*", "rev-vdW-DF2": [-1.25, 0.2, 10.7, 11.1, 11.3], "r²SCAN+rVV10": [-1.33, 0.25, 10.2, 10.7, 11.0], "optB88-vdW": [-1.16, 0.21, 10.6, 11.0, 11.3], "RPBE": [-1.64, 0.15, 11.2, 11.5, 11.7], "bonds_at_the_saddle": "Ni–N 2.19 Å", "log10_prefactor": 12.9}, {"step": "Ni(Me-amd)* → Ni(CH3NC(CH3)NCH2)* + H*", "times": "2", "rev-vdW-DF2": [-0.38, 1.35, 0.0, 2.3, 3.9], "r²SCAN+rVV10": [-0.54, 1.31, 0.5, 2.7, 4.2], "optB88-vdW": [-0.41, 1.43, -0.8, 1.6, 3.3], "RPBE": [-0.27, 1.48, -1.4, 1.1, 2.9], "bonds_at_the_saddle": "C–H 1.69 Å", "log10_prefactor": 14.1}, {"step": "Ni(CH3NC(CH3)NCH2)* → Ni* + CH3NC(CH3)NCH2*", "times": "2", "rev-vdW-DF2": [0.2, 0.81, 3.2, 4.7, 5.7], "r²SCAN+rVV10": [0.24, 0.83, 3.0, 4.6, 5.6], "optB88-vdW": [0.23, 0.88, 2.5, 4.1, 5.3], "RPBE": [0.39, 1.14, -0.3, 1.8, 3.3], "bonds_at_the_saddle": "Ni–N 3.02 Å", "log10_prefactor": 11.8}, {"step": "Ni* + Me-amd* → Ni(Me-amd)*", "rev-vdW-DF2": [0.07, 0.7, 5.7, 7.0, 7.9], "r²SCAN+rVV10": [0.13, 0.78, 4.8, 6.2, 7.2], "optB88-vdW": [0.06, 0.68, 5.9, 7.1, 8.0], "RPBE": [-0.15, 0.57, 7.1, 8.1, 8.8], "bonds_at_the_saddle": "Ni–N 2.04 Å", "log10_prefactor": 13.1}, {"step": "CH3NC(CH3)NCH2* → CH3NC(CH3)NCH2(g)", "times": "2", "rev-vdW-DF2": [3.27, 3.27, -13.8, -8.0, -3.9], "r²SCAN+rVV10": [3.65, 3.65, -17.9, -11.3, -6.7], "optB88-vdW": [3.28, 3.28, -14.0, -8.1, -4.0], "RPBE": [1.87, 1.87, 1.1, 4.3, 6.6], "log10_prefactor": 20.7}, {"step": "Ni* → Ni(s)", "reaction_energy_eV": {"rev-vdW-DF2": 0.51, "r²SCAN+rVV10": 0.51, "optB88-vdW": 0.49, "RPBE": 0.59}}]}, {"dose": "H2", "sum": "2 H* → H2(g)", "steps": [{"step": "2 H* → H2*", "rev-vdW-DF2": [1.15, 1.33, -0.4, 2.0, 3.7], "r²SCAN+rVV10": [1.43, 1.52, -2.3, 0.4, 2.3], "optB88-vdW": [1.15, 1.39, -1.0, 1.5, 3.2], "RPBE": [1.08, 1.35, -0.6, 1.8, 3.5], "bonds_at_the_saddle": "H–H 0.88 Å", "log10_prefactor": 13.7}, {"step": "H2* → H2(g)", "rev-vdW-DF2": [0.07, 0.07, 10.9, 10.9, 10.8], "r²SCAN+rVV10": [0.06, 0.06, 11.0, 11.0, 10.9], "optB88-vdW": [0.08, 0.08, 10.7, 10.7, 10.7], "RPBE": [-0.02, 0.0, 11.8, 11.6, 11.4], "log10_prefactor": 11.5}]}]}, "competing_reactions": {"fastest_steps_of_each_reactant_and_ligand": {"Ni(Me-amd)2*": [{"step": "Ni(Me-amd)2* → Ni(Me-amd)* + Me-amd*", "values": "as above"}, {"step": "Ni(Me-amd)2* → Ni(CH3NC(CH3)NCH2)(Me-amd)* + H*", "rev-vdW-DF2": [-1.02, 1.41, -1.2, 1.2, 2.8], "r²SCAN+rVV10": [-1.19, 1.48, -2.0, 0.5, 2.3], "optB88-vdW": [-1.0, 1.42, -1.4, 1.0, 2.7], "RPBE": [-1.09, 1.4, -1.2, 1.2, 2.9], "bonds_at_the_saddle": "C–H 1.92 Å", "log10_prefactor": 13.5}, {"step": "Ni(Me-amd)2* + H* → Ni(Me-amd)* + HMe-amd*", "rev-vdW-DF2": [-0.93, 1.67, -3.2, -0.1, 2.0], "r²SCAN+rVV10": [-0.96, 1.92, -5.8, -2.3, 0.1], "optB88-vdW": [-0.79, 1.73, -3.8, -0.6, 1.6], "RPBE": [-1.16, 1.53, -1.6, 1.1, 3.1], "bonds_at_the_saddle": "Ni–N 3.06 Å, N–H 1.31 Å", "log10_prefactor": 14.6}, {"step": "Ni(Me-amd)2* → Ni(Me-amd)2(g)", "rev-vdW-DF2": [4.87, 4.87, -28.4, -19.6, -13.4], "r²SCAN+rVV10": [5.34, 5.34, -33.3, -23.7, -16.9], "optB88-vdW": [4.96, 4.96, -29.3, -20.4, -14.1], "RPBE": [2.36, 2.36, -1.6, 2.5, 5.4], "log10_prefactor": 23.3}], "SiCl4*": [{"step": "SiCl4* → SiCl4(g)", "rev-vdW-DF2": [0.41, 0.41, 12.0, 12.5, 12.9], "r²SCAN+rVV10": [0.44, 0.44, 11.7, 12.3, 12.7], "optB88-vdW": [0.52, 0.52, 10.8, 11.5, 12.0], "RPBE": [-0.24, 0.0, 13.0, 13.1, 13.1], "log10_prefactor": 16.1}, {"step": "SiCl4* → SiCl3* + Cl*", "rev-vdW-DF2": [-1.53, 0.52, 6.9, 7.8, 8.5], "r²SCAN+rVV10": [-1.67, 0.6, 6.0, 7.1, 7.9], "optB88-vdW": [-1.53, 0.55, 6.6, 7.6, 8.3], "RPBE": [-1.28, 0.81, 3.9, 5.3, 6.4], "bonds_at_the_saddle": "Si–Cl 2.13 Å", "log10_prefactor": 12.4}], "H2*": [{"step": "H2* → H2(g)", "values": "as above"}, {"step": "H2* → 2 H*", "rev-vdW-DF2": [-1.15, 0.18, 7.8, 8.0, 8.2], "r²SCAN+rVV10": [-1.43, 0.09, 8.8, 8.9, 8.9], "optB88-vdW": [-1.15, 0.25, 7.1, 7.5, 7.7], "RPBE": [-1.08, 0.28, 6.8, 7.2, 7.5], "bonds_at_the_saddle": "H–H 0.88 Å", "log10_prefactor": 9.6}], "Me-amd*": [{"step": "Me-amd* → CH3CNCH3* + CH3N*", "rev-vdW-DF2": [-0.45, 0.5, 8.3, 9.1, 9.7], "r²SCAN+rVV10": [-0.49, 0.49, 8.4, 9.2, 9.8], "optB88-vdW": [-0.49, 0.48, 8.6, 9.4, 9.9], "RPBE": [-0.49, 0.65, 6.8, 7.8, 8.6], "bonds_at_the_saddle": "N–C 1.89 Å", "log10_prefactor": 13.6}, {"step": "Me-amd* → CH3NC(CH3)NCH2* + H*", "rev-vdW-DF2": [-0.11, 1.38, 0.0, 2.3, 3.9], "r²SCAN+rVV10": [-0.18, 1.45, -0.8, 1.6, 3.3], "optB88-vdW": [-0.12, 1.37, 0.1, 2.3, 3.9], "RPBE": [-0.03, 1.58, -2.1, 0.5, 2.3], "bonds_at_the_saddle": "C–H 2.92 Å", "log10_prefactor": 14.4}]}, "the_precursor_alone": {"about": "One dose and purge of the precursor on the clean face at 400 °C, in rev-vdW-DF2's simulation.", "gases_given_off_less_taken_up_per_nm2": {"CH3NC(CH3)NCH2(g)": 18000, "Ni(Me-amd)2(g)": -9600, "H2(g)": 9500, "CH3CHNCH3(g)": 620, "HCN(g)": 590, "HMe-amd(g)": 72, "CH2NH(g)": 22}, "left_on_each_nm2": {"Ni*": 7.8, "N*": 3.9, "Ni(CH3NC(CH3)NCH2)*": 0.97, "CCN*": 0.4}, "one_of_its_routes": "Ni(Me-amd)2(g) → Ni(s) + 2 CH3NC(CH3)NCH2(g) + H2(g)", "steps": [{"step": "Ni(Me-amd)2(g) → Ni(Me-amd)2*", "values": "as above"}, {"step": "Ni(Me-amd)2* → Ni(Me-amd)* + Me-amd*", "values": "as above"}, {"step": "Ni(Me-amd)* → Ni(CH3NC(CH3)NCH2)* + H*", "times": "2", "values": "as above"}, {"step": "Ni(CH3NC(CH3)NCH2)* → Ni* + CH3NC(CH3)NCH2*", "times": "2", "values": "as above"}, {"step": "Ni* + Me-amd* → Ni(Me-amd)*", "values": "as above"}, {"step": "CH3NC(CH3)NCH2* → CH3NC(CH3)NCH2(g)", "times": "2", "values": "as above"}, {"step": "2 H* → H2*", "values": "as above"}, {"step": "H2* → H2(g)", "values": "as above"}, {"step": "Ni* → Ni(s)", "values": "as above"}]}, "by_thermodynamics": {"about": "Each reactant's most favourable overall reaction by itself or with the film, whatever its rate, among the calculated solids and this network's gases, by rev-vdW-DF2's free energy at 300 °C.", "Ni(Me-amd)2": {"reaction": "23 NiSi(s) + Ni(Me-amd)2(g) → 12 Ni2Si(s) + Si3N4(s) + 8 SiC(s) + 9 H2(g)", "electronic energy, and free energy at 200, 300 and 400 °C with each gas at 1 bar, in eV": {"rev-vdW-DF2": [-8.22, -13.68, -14.43, -15.18], "r²SCAN+rVV10": [-9.9, -15.35, -16.11, -16.86], "optB88-vdW": [-9.29, -14.75, -15.51, -16.26], "RPBE": [-4.71, -10.17, -10.93, -11.68]}, "agreement": "The functionals agree on the sign at 300 °C, where they differ by up to 5.18 eV, or 36% of its mean size."}, "SiCl4": "none", "H2": "none"}, "decomposition_in_the_gas": {"method": "Single points in Gaussian bases in our DFT code, on PBE0-D3(BJ) structures, for the single steps that a search with the learned potential OrbMol-v2 found likeliest. Saddles have transition-state theory's rates, and bonds that break without one a ceiling, from rejoining at every collision. The rates are for 10 Pa of the vapour in 100 Pa of N2, and are forward ones alone, so less is lost where the products rejoin. Surfaces, chains and routes of several steps aren't counted, and can be far faster. Against 5 measured rates of silanes' and aluminium alkyls' eliminations at high pressure, the rates were off by a mean factor of 18.1 in ωB97M-V, 19.8 in PBE0-D3(BJ) and 86.0 in r²SCAN-D4. As free-energy barriers, in ωB97M-V, 8 differences between them of over 0.2 eV (0.68 on average) were 29% off, and 100% had the right sign. So ωB97M-V missed our pass mark (tenfold, with differences under 50% off and 85% right in sign). No transition metal's rate was checked, nor the slowing at low pressure. These rates aren't in the simulation.", "Ni(Me-amd)2": {"fastest_at_400_°C": "Ni(Me-amd)2 → NiH(Me-amd) + CH3NC(CH3)NCH2", "doubts": ["Some of these results are doubtful; see the notes after them."], "log10 of a ceiling on the calculated channels' forward rate per second at 200, 300 and 400 °C": {"ωB97M-V": [-7.4, -2.3, 1.3], "PBE0-D3(BJ)": [-8.8, -3.4, 0.4], "r²SCAN-D4": [-7.5, -3.5, -0.3], "ωB97M(2)": [-10.5, -4.7, -1.8], "CCSD(T)": [-9.3, -5.1, -1.8]}, "notes_on_the_results": {"doubts": ["The fastest channel, Ni(Me-amd)2 → NiH(Me-amd) + CH3NC(CH3)NCH2, needs a change of spin, so its real rate may be lower by many powers of ten.", "ωB97M-V's energy of Ni(Me-amd)2 → NiH(Me-amd) + CH3NC(CH3)NCH2 is 43 kJ/mol below CCSD(T)'s 326 (both electronic), so the main value is unsure.", "The energy of Ni(Me-amd)2 → NiH(Me-amd) + CH3NC(CH3)NCH2 by ωB97M(2) lies 43 kJ/mol outside the other functionals' 283 to 305 (all electronic). Either side may be wrong."]}}, "SiCl4": {"fastest_at_400_°C": "SiCl4 → SiCl3 + Cl", "log10 of a ceiling on the calculated channels' forward rate per second at 200, 300 and 400 °C": {"ωB97M-V": [-33.7, -25.2, -19.3], "PBE0-D3(BJ)": [-31.8, -23.6, -18.0], "r²SCAN-D4": [-31.6, -23.5, -17.9], "ωB97M(2)": [-33.3, -24.9, -19.1], "CCSD(T)": [-32.7, -24.4, -18.6]}}, "H2": {"fastest_at_400_°C": "H2 → 2 H", "log10 of a ceiling on the calculated channels' forward rate per second at 200, 300 and 400 °C": {"ωB97M-V": [-39.8, -31.6, -25.8], "PBE0-D3(BJ)": [-38.0, -30.1, -24.5], "r²SCAN-D4": [-39.4, -31.3, -25.6], "ωB97M(2)": [-39.8, -31.6, -25.8], "CCSD(T)": [-40.2, -31.9, -26.1]}}}}, "simulated_growth": {"about": "Simulated every 25 °C. Growth is the metal's atoms a nm² in the last cycle, and counts from 0.15. It's unlimited, as in chemical vapour deposition, if it's over 30 or if a dose of the precursor by itself still deposits over a quarter as much after 200 to 1,900 s of it, on the shared steps, which lack any traps or routes that this cycle's add. That deposit may then still be changing, by tenfold or more. What one reactant deposits otherwise is named at about that share, and etching is a net loss of the metal. Such rates assume an endless supply of gas. Self-limited growth needn't be saturated, since the cycle may clear the residues that stop a reactant by itself. A window is where growth is self-limited, the metal's share of the deposit is within 9 at.% of the film's, the precursor doesn't go on depositing with its residues, and no foreign solid is named. One is named only if it's favoured at the end of every dose (in unlimited growth, of the precursor's), among the elements and the incomplete set of compounds, nearly all binary, that were calculated. The face also has to hold over one atom a nm² of each of its foreign elements, even if only in whole ligands, so a solid may be favoured within a window too. Of several, the one that gains most for each of its atoms is named, though another may be more stable. Wherever growth passed those tests as self-limited, up to five cycles were also run with the precursor's dose 100 times as long, and likewise with that of any co-reactant with Al or Zn. The precursor's part of a deposit is its metal, and that co-reactant's is all the rest. Unless that part was then under 4.5 atoms a nm², or under 7.5 times the usual growth, whole runs followed with the dose 10 and 100 times as long, and one that swings gives its mean. A rise from one length to the next is steep if each usual dose's length adds over 0.15 atoms a nm², and over a quarter of the usual growth. Growth doesn't count as self-limited where that part passes 45 atoms a nm² (80 for the precursor on a metal, with a co-reactant of Si or B, or with one of Al or Zn where the precursor alone deposits under 0.15) with or after a steep rise, even if it then levels off. Where the hundredfold dose gave under 45, but over 13.5 and over 22.5 times the usual growth, a dose 1,000 times as long was run too, which counts only if its own rise is steep. All those runs start from the clean face, which a longer dose can poison sooner, so a rise can be missed. The amounts are given up to 400 °C, and not for the further runs. All four functionals put every checked deposition from a halide, a carbonyl or RuO4 too far uphill, by about half of its enthalpy's mean size, so a lack of growth, or etching, may be false even where they agree.", "doubt": "Any metal from the precursor by itself grows at this compound face's rates, though it would soon cover the face, so such growth may be false. As the precursor lands, a ligand already lets go of much of its hold on the metal, so its binding includes that, and its first barriers aren't those of the whole molecule. Whether a search finds such a form is partly chance, and can make similar precursors' binding differ by over 2 eV. The precursor's carbon has no sink in the model's main runs, so any that stays shuts the face, and limits the growth by assumption. A lack of deposition by the precursor alone, or a window's upper end, is therefore no sign that it's stable. In the other limit, if its carbon can also become graphite with no barrier, which may be too easy, the precursor alone first goes on depositing at 150 °C in rev-vdW-DF2. Only bare C atoms and chains become graphite, so any other fragments can jam the face, and delay that by over 100 K.", "rev-vdW-DF2": {"outcomes": {"50 to 100 °C": "no growth of NiSi, with solid C favoured", "125 °C": "self-limited growth, off the film's composition, with solid C favoured", "150 to 450 °C": "unlimited growth, off the film's composition, with solid C favoured", "475 to 650 °C": "unlimited growth, off the film's composition, with solid C favoured; the precursor by itself deposits more if its residues can form Ni3C (which is unstable to its elements at 300 °C, and so stands for an impure film)"}, "°C": [100, 150, 200, 250, 300, 350, 400], "Ni in a cycle": [0, 0.23, 4.0, 25, 320, 2600, 9600], "Si in a cycle": [0, 0, 0, 0, 0, 0, 0], "Ni from the precursor alone, with no sink for its carbon": [0, 0.31, 4.5, 52, 360, 820, 15], "the same if its residues can form solids": [0, 0.31, 4.5, 51, 350, 790, 50], "Ni from the precursor alone, if its residues can form solids, and its carbon graphite, with no barrier": [0, 0.31, 4.5, 51, 410, 2300, 8700], "still_changing_in_the_last_cycle": "150 and 250 °C", "C left in broken ligands by its first dose": [18, 17, 8.3, 21, 11, 8.9, 4.7], "at_100_°C_where_the_cycles_give_no_growth": {"left_on_each_nm2": {"Ni*": 5.0, "Ni(Me-amd)*": 2.8, "SiN(C(CH3)(NCH3))(CH3)*": 2.8, "H*": 2.7}, "most_limiting_step": "The face is still slowly filling with C, of which the doses remove less than they bring."}}, "r²SCAN+rVV10": {"outcomes": {"50 to 100 °C": "no growth of NiSi, with solid C favoured", "125 °C": "self-limited growth, off the film's composition, with solid C favoured", "150 to 600 °C": "unlimited growth, off the film's composition, with solid C favoured", "625 to 650 °C": "unlimited growth, off the film's composition, with solid C favoured; the precursor by itself deposits more if its residues can form Ni3C (which is unstable to its elements at 300 °C, and so stands for an impure film)"}, "°C": [100, 150, 200, 250, 300, 350, 400], "Ni in a cycle": [0.072, 1.7, 3.6, 64, 90, 1100, 3000], "Si in a cycle": [0, 0, 0, 0, 0, 0, 0], "Ni from the precursor alone, with no sink for its carbon": [0, 0.82, 8.7, 62, 400, 130, 1.5], "the same if its residues can form solids": [0, 0.82, 8.7, 62, 400, 100, 4.7], "Ni from the precursor alone, if its residues can form solids, and its carbon graphite, with no barrier": [0, 0.82, 8.7, 63, 440, 1200, 3000], "still_changing_in_the_last_cycle": "100, 200 to 225 and 275 °C", "C left in broken ligands by its first dose": [19, 18, 19, 19, 18, 11, 7.9], "at_100_°C_where_the_cycles_give_no_growth": {"left_on_each_nm2": {"Ni*": 7.8, "H*": 3.5, "Ni(Me-amd)*": 2.9, "SiN(C(CH3)(NCH3))(CH3)*": 2.8}, "most_limiting_step": "Ni(Me-amd)* → Ni(CH3NC(CH3)NCH2)* + H*, in the dose and purge of SiCl4. Its barrier on the bare face is 1.31 eV. Made ten times faster both ways, it raises the growth a few cycles later from 0.073 to 0.57, the most of 8 tried that pile up no residue. Over the last 20 of 200 more cycles the mean growth is 0.58 with that haste, and 0.074 without."}}, "optB88-vdW": {"outcomes": {"50 °C": "no growth of NiSi, with solid Si3N4 favoured", "75 to 125 °C": "no growth of NiSi, with solid C favoured", "150 to 175 °C": "unlimited growth, off the film's composition, with solid C favoured", "200 to 225 °C": "unlimited growth, off the film's composition, with solid C favoured; the precursor by itself deposits more if its residues can form Ni3C (which is unstable to its elements at 300 °C, and so stands for an impure film)", "250 to 400 °C": "unlimited growth, off the film's composition, with solid C favoured", "425 to 650 °C": "unlimited growth, off the film's composition, with solid C favoured; the precursor by itself deposits more if its residues can form Ni3C (which is unstable to its elements at 300 °C, and so stands for an impure film)"}, "°C": [100, 150, 200, 250, 300, 350, 400], "Ni in a cycle": [0, 0.19, 1.5, 7.1, 100, 530, 2000], "Si in a cycle": [0, 0, 0, 0, 0, 0, 0], "Ni from the precursor alone, with no sink for its carbon": [0, 0.058, 0.71, 2.7, 1.7, 14, 150], "the same if its residues can form solids": [0, 0.058, 1.2, 2.4, 1.7, 13, 480], "Ni from the precursor alone, if its residues can form solids, and its carbon graphite, with no barrier": [0, 0.058, 1.2, 3.7, 45, 370, 1800], "still_changing_in_the_last_cycle": "125 °C", "C left in broken ligands by its first dose": [18, 18, 12, 5.7, 3.7, 2.3, 0.9], "at_125_°C_where_the_cycles_give_no_growth": {"left_on_each_nm2": {"Ni*": 6.0, "SiN(C(CH3)(NCH3))(CH3)*": 2.8, "CH2N*": 2.7, "H*": 2.7}, "most_limiting_step": "Me-amd* → CH3CNCH3* + CH3N*, in the dose and purge of Ni(Me-amd)2. Its barrier on the bare face is 0.48 eV. Made ten times faster both ways, it raises the growth a few cycles later from 0.0086 to 0.068, the most of 3 tried that pile up no residue. Over the last 20 of 200 more cycles the mean growth is 0.069 with that haste, and 0.032 without."}}, "RPBE": {"outcomes": {"50 to 125 °C": "no growth of NiSi, with solid Si3N4 favoured", "150 to 225 °C": "no growth of NiSi, with solid C favoured", "250 to 650 °C": "unlimited growth, off the film's composition, with solid C favoured"}, "°C": [100, 150, 200, 250, 300, 350, 400], "Ni in a cycle": [0.0098, 0, 0.042, 0.45, 5.5, 88, 980], "Si in a cycle": [0, 0, 0, 0, 0, 0, 0], "Ni from the precursor alone, with no sink for its carbon": [0.015, 0.015, 0.037, 0.45, 5.4, 87, 980], "Ni from the precursor alone, if its residues can form solids, and its carbon graphite, with no barrier": [0.015, 0.015, 0.037, 0.44, 5.4, 87, 980], "still_changing_in_the_last_cycle": "75 to 125 and 175 °C", "earlier_cycles_that_did_grow_where_the_last_doesn't,_if_ten_or_more": {"150 °C": 13, "225 °C": 17}, "C left in broken ligands by its first dose": [13, 7.0, 0.88, 1.7, 11, 7.1, 1.9], "at_225_°C_where_the_cycles_give_no_growth": {"left_on_each_nm2": {"Ni*": 7.8, "Ni(CH3NC(CH3)NCH2)*": 2.8, "H*": 0.79}, "most_limiting_step": "Ni(CH3NC(CH3)NCH2)* → Ni* + CH3NC(CH3)NCH2*, in the dose and purge of Ni(Me-amd)2. Its barrier on the bare face is 1.14 eV. Made ten times faster both ways, it raises the growth a few cycles later from 0.14 to 0.28, the most of 6 tried that pile up no residue. Over the last 20 of 200 more cycles the mean growth is 0.28 with that haste, and 0.14 without. It makes a bare adatom, which real growth may not need."}}, "rev-vdW-DF2, if every adsorbate crowds every other": {"50 to 175 °C": "no growth of NiSi, with solid Si3N4 favoured", "200 °C": "self-limited growth, off the film's composition, with solid C favoured", "225 °C": "growth, off the film's composition, with solid C favoured; the deposit rises steeply with a longer dose of Ni(Me-amd)2, to several layers", "250 to 650 °C": "unlimited growth, off the film's composition, with solid C favoured"}, "rev-vdW-DF2, if a metal atom can join or leave the film with one halogen, as at a kink": {"50 to 100 °C": "no growth of NiSi, with solid C favoured", "125 °C": "self-limited growth, off the film's composition, with solid C favoured", "150 to 450 °C": "unlimited growth, off the film's composition, with solid C favoured", "475 to 650 °C": "unlimited growth, off the film's composition, with solid C favoured; the precursor by itself deposits more if its residues can form Ni3C (which is unstable to its elements at 300 °C, and so stands for an impure film)"}}, "one_simulated_cycle": {"about": "Cycle 100 of rev-vdW-DF2's simulation at 125 °C, on each nm². Only the largest amounts are given.", "doses": [{"dose": "Ni(Me-amd)2", "gases_given_off_less_taken_up": {"CH3NC(CH3)NCH2(g)": 0.39, "Ni(Me-amd)2(g)": -0.21, "H2(g)": 0.04}, "left_after_its_purge": {"Ni*": 7.8, "Ni(Me-amd)*": 3.0, "SiN(C(CH3)(NCH3))(CH3)*": 2.8, "H*": 2.6}, "change_in_solids": {"Ni(s)": 0.18}}, {"dose": "SiCl4", "gases_given_off_less_taken_up": {"H2(g)": 0.085, "CH3NC(CH3)NCH2(g)": 0.013}, "left_after_its_purge": {"Ni*": 7.8, "SiN(C(CH3)(NCH3))(CH3)*": 2.8, "Ni(Me-amd)*": 2.8, "H*": 2.6, "Ni(CH3NC(CH3)NCH2)*": 0.21}, "change_in_solids": {}}, {"dose": "H2", "gases_given_off_less_taken_up": {"H2(g)": 0.078, "CH3NC(CH3)NCH2(g)": 0.012}, "left_after_its_purge": {"Ni*": 7.8, "SiN(C(CH3)(NCH3))(CH3)*": 2.8, "H*": 2.6, "Ni(Me-amd)*": 2.6, "Ni(CH3NC(CH3)NCH2)*": 0.35}, "change_in_solids": {}}]}, "simulated_window_up_to_400_°C": {"rev-vdW-DF2": "none", "r²SCAN+rVV10": "none", "optB88-vdW": "none", "RPBE": "none", "agreement": "No functional has one.", "rev-vdW-DF2, if every adsorbate crowds every other": "none", "rev-vdW-DF2, if a metal atom can join or leave the film with one halogen, as at a kink": "none", "self-limited growth, without the window's other conditions": {"rev-vdW-DF2": "125 °C", "r²SCAN+rVV10": "125 °C", "optB88-vdW": "none", "RPBE": "none"}}}